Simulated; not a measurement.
{"material": "amorphous Ti₀.₉Zn₀.₁O₁.₉ on GaN", "family": "amorphous insulators on GaN and silicon carbide", "design": {"channel": "GaN", "host": "Ti", "guest": "Zn", "share": 0.1, "nitrogen": 0}, "what": "one cell of amorphous Ti₀.₉Zn₀.₁O₁.₉", "formula": "Ti33Zn4O70", "method": "Quenched from the melt with the learned potential PET-MAD, which also gave the vibrations, and relaxed with its cell in r²SCAN (our DFT code). The gap with vibrations is from one snapshot, so its difference from the gap at rest is noisy. A gap is at Γ. It passes over one filled level for every 20 anions, and up to as many empty ones that are spread over fewer than ten atoms. Our DFT code is version 0.2.0, and VASP is version 6.6.1, in our patched build r10. PET-MAD gives forces in two ways, as the gradient of its energy and by a quicker direct prediction, which needn't agree with it. This cell was quenched with the gradient, and the glasses in the method's own check against measurements with the direct forces. The optical permittivity is from r²SCAN in VASP.", "check_against_measurements": {"summary": "Barriers for holes were compared with 18 photoemission values from three groups, mostly of simple oxides on GaN. A change of insulator within one group's values was 0.63 eV off, against 1.03 eV for predicting no change, but among the metal oxides alone it was hardly better than predicting no change. Barriers for electrons failed the same check (1.6 eV off, no better than no change), and oxynitrides, the interface's own dipole and the other properties are unchecked.", "properties": {"barrier for holes": {"bar": "missed, with an error in a change of 0.63 eV, where 0.5 was allowed and predicting no change gives 1.03", "least_change_taken_as_resolved": "0.65 eV"}}, "failed": {"barrier for electrons": "an error in a change of 1.63 eV, against a bar of 0.50 and 1.60 for predicting no change"}}, "known_limit": "Against 12 measured cases on GaN and SiC, ten of this method's conduction edges were within about 0.8 eV, as often high as low. MgO's was about 3 eV too low, and that of an oxide of Al and Ti 1.5 eV too high. So a change in the barrier for electrons between insulators was no better than predicting none.", "caveats": ["By our own rule, a cell is partly crystallised if its cations' strongest Bragg peak is over half a perfect crystal's. Glassy ones have 0.15 to 0.4 of it, and some lie between.", "The hybrid's gaps of these glasses can miss those of real films by about 2 eV either way. Silica's is 9.9 eV against a measured 8.9 (Afanas'ev and Stesmans, 2000), and MgO's barriers on GaN are 2.3 eV for holes and 0.1 for electrons, against a measured 1.2 and 2.8 (Supardan and colleagues, 2019)."], "quench_ps": 13.8, "partly_crystallised": false, "density_g_cm3": 3.59, "optical_permittivity_zz": 4.631, "gap_ev": {"r2scan": 3.297, "hse06": 4.494, "dielectric_dependent_pbe0": 4.931, "dielectric_dependent_pbe0_with_vibrations": 4.71}, "cations": {"Ti": {"anions_around": 5.394, "median_bond_angstrom": 1.928}, "Zn": {"anions_around": 4.0, "median_bond_angstrom": 1.969}}, "largest_force_left_ev_angstrom": 0.03, "structure_from_learned_potential": {"lattice_angstrom": [[11.139, 0.0, 0.0], [0.0, 11.139, 0.0], [0.0, 0.0, 11.139]], "sites_fractional": [["Ti", 0.0221, 0.3481, 0.8554], ["Ti", 0.1419, 0.0735, 0.3779], ["Ti", 0.5007, 0.3874, 0.3223], ["O", 0.6218, 0.7043, 0.5164], ["O", 0.7672, 0.1226, 0.099], ["Zn", 0.7708, 0.2744, 0.364], ["O", 0.4086, 0.3437, 0.1718], ["Ti", 0.906, 0.61, 0.0019], ["O", 0.6559, 0.0862, 0.8298], ["O", 0.3401, 0.6102, 0.7217], ["O", 0.4096, 0.254, 0.9401], ["Zn", 0.1873, 0.5277, 0.6998], ["O", 0.1579, 0.0273, 0.6769], ["Zn", 0.2661, 0.2654, 0.8425], ["O", 0.808, 0.3492, 0.2077], ["O", 0.7784, 0.6537, 0.8573], ["O", 0.0847, 0.664, 0.7078], ["O", 0.0074, 0.4632, 0.3946], ["O", 0.3286, 0.8743, 0.6709], ["Ti", 0.6377, 0.0924, 0.2231], ["O", 0.788, 0.4633, 0.0186], ["Ti", 0.5021, 0.3856, 0.026], ["O", 0.1678, 0.4157, 0.8384], ["O", 0.8529, 0.712, 0.6263], ["O", 0.7577, 0.8881, 0.9232], ["Zn", 0.8093, 0.975, 0.7745], ["Ti", 0.5757, 0.0106, 0.704], ["Ti", 0.514, 0.6907, 0.3951], ["O", 0.9637, 0.8866, 0.764], ["Ti", 0.399, 0.9647, 0.4162], ["Ti", 0.3914, 0.7654, 0.7679], ["O", 0.5509, 0.7715, 0.0177], ["O", 0.3961, 0.4828, 0.9467], ["O", 0.0073, 0.9992, 0.4449], ["O", 0.4351, 0.0713, 0.7877], ["O", 0.0355, 0.0717, 0.2356], ["Ti", 0.754, 0.7971, 0.5399], ["O", 0.2891, 0.0851, 0.4911], ["O", 0.6058, 0.4546, 0.8849], ["Ti", 0.7481, 0.5069, 0.1825], ["Ti", 0.8198, 0.9672, 0.0549], ["O", 0.7157, 0.9317, 0.6292], ["O", 0.9428, 0.5131, 0.8657], ["O", 0.4817, 0.4081, 0.6746], ["Ti", 0.2718, 0.2743, 0.5228], ["Ti", 0.5177, 0.8711, 0.1426], ["O", 0.901, 0.1145, 0.7207], ["Ti", 0.3219, 0.0429, 0.6597], ["O", 0.8695, 0.2781, 0.5074], ["O", 0.1072, 0.2203, 0.4806], ["Ti", 0.7629, 0.7631, 0.2387], ["O", 0.9666, 0.5639, 0.1469], ["O", 0.1725, 0.4267, 0.2047], ["O", 0.3022, 0.7785, 0.9002], ["O", 0.4123, 0.3176, 0.441], ["Ti", 0.2516, 0.2884, 0.1743], ["Ti", 0.7599, 0.4729, 0.8337], ["O", 0.9772, 0.3529, 0.6848], ["O", 0.665, 0.2144, 0.6263], ["O", 0.4574, 0.5434, 0.3606], ["O", 0.5487, 0.867, 0.7858], ["O", 0.7704, 0.6128, 0.3084], ["O", 0.3806, 0.8032, 0.1945], ["Ti", 0.5306, 0.1364, 0.9356], ["O", 0.6204, 0.2612, 0.0063], ["Ti", 0.0782, 0.5403, 0.2684], ["Ti", 0.4602, 0.5147, 0.7991], ["O", 0.1531, 0.9021, 0.1224], ["O", 0.5171, 0.0338, 0.0657], ["O", 0.1875, 0.4122, 0.5642], ["O", 0.0056, 0.7323, 0.9431], ["O", 0.1911, 0.6902, 0.1], ["Ti", 0.0546, 0.0362, 0.7931], ["O", 0.1968, 0.1785, 0.0624], ["Ti", 0.6437, 0.7621, 0.8885], ["Ti", 0.8304, 0.2522, 0.6766], ["O", 0.5927, 0.7566, 0.2655], ["Ti", 0.816, 0.289, 0.0438], ["O", 0.2385, 0.2008, 0.3028], ["Ti", 0.0968, 0.0515, 0.0654], ["O", 0.0955, 0.1945, 0.8407], ["O", 0.5076, 0.9966, 0.2989], ["O", 0.1509, 0.6766, 0.3284], ["O", 0.7334, 0.4356, 0.6711], ["Ti", 0.9541, 0.7201, 0.7624], ["O", 0.6869, 0.9173, 0.1646], ["O", 0.95, 0.0424, 0.9854], ["Ti", 0.2229, 0.7895, 0.2326], ["O", 0.5408, 0.6585, 0.7976], ["O", 0.6411, 0.3903, 0.4243], ["O", 0.7744, 0.0911, 0.3336], ["O", 0.8184, 0.3091, 0.8489], ["O", 0.4805, 0.0148, 0.5626], ["O", 0.2385, 0.9405, 0.3368], ["O", 0.5899, 0.2316, 0.2683], ["Ti", 0.1617, 0.7964, 0.9818], ["O", 0.148, 0.9665, 0.9184], ["O", 0.8984, 0.8814, 0.1801], ["Ti", 0.6098, 0.3619, 0.5871], ["O", 0.8161, 0.8452, 0.3888], ["O", 0.3039, 0.2239, 0.6726], ["O", 0.5916, 0.4688, 0.164], ["Ti", 0.9034, 0.9868, 0.3247], ["O", 0.7726, 0.6777, 0.0932], ["O", 0.9705, 0.3016, 0.0177], ["Ti", 0.022, 0.3553, 0.5179], ["O", 0.4059, 0.8036, 0.439]]}, "structure_after_r2scan": {"lattice_angstrom": [[11.383, -0.226, 0.083], [-0.226, 10.931, 0.037], [0.083, 0.037, 11.013]], "sites_fractional": [["Ti", 0.0219, 0.3526, 0.8517], ["Ti", 0.1444, 0.07, 0.383], ["Ti", 0.5017, 0.3802, 0.3237], ["O", 0.6181, 0.6963, 0.5222], ["O", 0.7653, 0.1246, 0.0919], ["Zn", 0.774, 0.2779, 0.3653], ["O", 0.4092, 0.343, 0.1757], ["Ti", 0.903, 0.6154, 0.0015], ["O", 0.6544, 0.0924, 0.8339], ["O", 0.344, 0.6093, 0.7216], ["O", 0.4097, 0.2509, 0.9437], ["Zn", 0.1905, 0.5336, 0.6955], ["O", 0.1624, 0.0232, 0.6797], ["Zn", 0.2604, 0.2682, 0.8574], ["O", 0.8059, 0.3505, 0.2054], ["O", 0.7715, 0.6567, 0.8562], ["O", 0.0871, 0.6658, 0.6958], ["O", 0.0127, 0.4569, 0.3847], ["O", 0.3307, 0.8742, 0.673], ["Ti", 0.6408, 0.0901, 0.225], ["O", 0.787, 0.4659, 0.0143], ["Ti", 0.5036, 0.3856, 0.0256], ["O", 0.1656, 0.4237, 0.8403], ["O", 0.8533, 0.7064, 0.6232], ["O", 0.7564, 0.8924, 0.921], ["Zn", 0.8124, 0.9675, 0.7682], ["Ti", 0.5808, 0.0253, 0.7003], ["Ti", 0.5109, 0.6872, 0.4018], ["O", 0.9622, 0.8842, 0.7624], ["Ti", 0.3998, 0.9634, 0.4189], ["Ti", 0.3947, 0.7689, 0.7718], ["O", 0.5533, 0.7614, 0.0194], ["O", 0.3971, 0.4806, 0.9447], ["O", 0.0082, 0.9927, 0.4465], ["O", 0.4408, 0.0763, 0.7848], ["O", 0.0381, 0.072, 0.2375], ["Ti", 0.7509, 0.7904, 0.5435], ["O", 0.2892, 0.086, 0.4937], ["O", 0.6041, 0.4569, 0.8832], ["Ti", 0.7479, 0.5069, 0.1833], ["Ti", 0.8182, 0.9689, 0.0544], ["O", 0.7115, 0.9268, 0.6318], ["O", 0.9365, 0.5267, 0.8525], ["O", 0.4867, 0.4041, 0.6711], ["Ti", 0.2707, 0.2758, 0.5293], ["Ti", 0.5183, 0.8631, 0.1445], ["O", 0.9011, 0.1145, 0.7202], ["Ti", 0.3248, 0.0451, 0.662], ["O", 0.8728, 0.2748, 0.5062], ["O", 0.1091, 0.2148, 0.4886], ["Ti", 0.7594, 0.7649, 0.2435], ["O", 0.9624, 0.5648, 0.1444], ["O", 0.1771, 0.4347, 0.1945], ["O", 0.3038, 0.7805, 0.9062], ["O", 0.4115, 0.3093, 0.4432], ["Ti", 0.252, 0.2946, 0.1716], ["Ti", 0.757, 0.4782, 0.8318], ["O", 0.9768, 0.357, 0.6815], ["O", 0.6659, 0.2017, 0.6258], ["O", 0.4585, 0.5363, 0.365], ["O", 0.5455, 0.8747, 0.7913], ["O", 0.7676, 0.6116, 0.3128], ["O", 0.3785, 0.7967, 0.1953], ["Ti", 0.529, 0.1343, 0.9374], ["O", 0.6158, 0.2622, 0.0099], ["Ti", 0.0806, 0.5443, 0.2578], ["Ti", 0.4608, 0.5133, 0.7952], ["O", 0.1572, 0.9039, 0.1241], ["O", 0.5178, 0.0249, 0.0666], ["O", 0.1882, 0.4162, 0.5603], ["O", 0.0099, 0.7347, 0.9395], ["O", 0.1787, 0.6865, 0.1062], ["Ti", 0.0538, 0.0342, 0.7901], ["O", 0.1951, 0.1891, 0.053], ["Ti", 0.6398, 0.7649, 0.8847], ["Ti", 0.8311, 0.2512, 0.6758], ["O", 0.5902, 0.7507, 0.268], ["Ti", 0.8161, 0.2909, 0.0364], ["O", 0.2317, 0.2041, 0.3011], ["Ti", 0.0982, 0.0526, 0.0653], ["O", 0.0898, 0.1987, 0.8364], ["O", 0.5121, 0.99, 0.3011], ["O", 0.1493, 0.6767, 0.3358], ["O", 0.7369, 0.4304, 0.668], ["Ti", 0.9578, 0.7105, 0.7553], ["O", 0.6871, 0.9163, 0.1656], ["O", 0.9536, 0.0426, 0.9901], ["Ti", 0.2234, 0.7897, 0.2363], ["O", 0.5411, 0.6617, 0.7893], ["O", 0.6429, 0.385, 0.4257], ["O", 0.7774, 0.0942, 0.3308], ["O", 0.8165, 0.3104, 0.8488], ["O", 0.4798, 0.0223, 0.5604], ["O", 0.2416, 0.9402, 0.3391], ["O", 0.5872, 0.2275, 0.2689], ["Ti", 0.1627, 0.7975, 0.9835], ["O", 0.1463, 0.9689, 0.9179], ["O", 0.8945, 0.8839, 0.1835], ["Ti", 0.6134, 0.3547, 0.5883], ["O", 0.8097, 0.8481, 0.3929], ["O", 0.2997, 0.2272, 0.6816], ["O", 0.5939, 0.4675, 0.1643], ["Ti", 0.9048, 0.9911, 0.3257], ["O", 0.7761, 0.6808, 0.0959], ["O", 0.969, 0.3101, 0.0153], ["Ti", 0.0269, 0.3533, 0.5141], ["O", 0.4049, 0.8002, 0.4442]]}, "run_times": ["r²SCAN and HSE06 on the channel's crystal in our DFT code (4 atoms): 11 s on 16 vCPUs (Intel Xeon).", "melt and quench of the insulator on the channel with PET-MAD, 10 runs (290 atoms): 665 to 1,755 s each on 16 vCPUs (AMD EPYC, Intel Xeon).", "r²SCAN relaxation of the stack in our DFT code, 10 runs (380 atoms): 448 to 1,219 s each on 16 vCPUs (AMD EPYC, Intel Xeon).", "melt, quench and vibrations of the glass with PET-MAD, on its energy's gradient, 6 runs (107 atoms): 3,461 to 3,886 s each on 4 vCPUs (AMD EPYC).", "r²SCAN relaxation of the glass in our DFT code, 6 runs (107 atoms): 216 to 431 s each on 16 vCPUs (AMD EPYC).", "levels of the glass in our DFT code, once with HSE06 and twice with dielectric-dependent PBE0, 6 runs (107 atoms): 321 to 784 s each on 16 vCPUs (AMD EPYC, Intel Xeon)."]}